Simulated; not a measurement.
{"formula": "BaLa2O4", "space_group": "Fd-3m", "property": "Seebeck coefficient against doping and temperature", "of": {"carriers": "electrons"}, "method": {"name": "Boltzmann equation at a constant relaxation time, on HSE06's bands with spin–orbit coupling, as our own script fitted them to its levels and r²SCAN's", "program": "The DFT code and BoltzTraP2 26.3.1", "known_error": "In our only tests with gaps over 1 eV in r²SCAN, on three oxides and TiCoSb, whose gaps reach 2.2 eV, it fell short of all 14 measured coefficients, typically by a third."}, "notes": ["BoltzTraP2 interpolated the bands from 39 k-points that symmetry leaves distinct, and misses further points near the edges by about 3 meV.", "Each mass is that of one parabolic band with as many electrons and the same conductivity or Seebeck coefficient.", "While one sign of carrier conducts, the coefficient depends on how the relaxation time changes with energy, and not on its length. The second set of values has scattering in proportion to the density of states, which in doped crystals missed measurements by more, nearly always falling short, and sometimes had the wrong sign.", "Doping only moves the Fermi level in the static crystal's bands, which is crude at 10²¹ per cm³. Phonon drag and polarons are left out, and whether the crystal can be so doped or so heated isn't calculated.", "The remaining notes are on the crystal's structure and ground state.", "The gap in r²SCAN is typically 20 to 30% too narrow, by our tests."], "caution": "The crystal's structure or ground state is in some doubt; see the notes after the results.", "values": {"net_doping_per_cm3": [1e+18, 1e+19, 1e+20, 1e+21], "seebeck_coefficient_microvolt_per_K": {"300 K": [-404, -213, -70, -40], "600 K": [-500, -305, -138, -76], "900 K": [-575, -379, -204, -108]}, "seebeck_coefficient_with_scattering_by_density_of_states_microvolt_per_K": {"300 K": [-352, -168, -39, -14], "600 K": [-440, -246, -75, -15], "900 K": [-492, -296, -113, -20]}, "conductivity_over_relaxation_time_1e18_per_ohm_m_s": {"300 K": [0.055, 0.54, 5.0, 36], "600 K": [0.051, 0.51, 4.7, 35], "900 K": [0.047, 0.47, 4.4, 34]}, "fermi_level_above_the_conduction_band_bottom_eV": {"300 K": [-0.06, 0.01, 0.15, 0.44], "600 K": [-0.17, -0.04, 0.12, 0.43], "900 K": [-0.31, -0.13, 0.08, 0.41]}, "conductivity_mass_in_electron_masses": {"300 K": [0.52, 0.52, 0.57, 0.79], "600 K": [0.55, 0.55, 0.6, 0.8], "900 K": [0.6, 0.6, 0.64, 0.82]}, "seebeck_mass_in_electron_masses": {"300 K": [0.5, 0.5, 0.52, 1.4], "600 K": [0.53, 0.53, 0.59, 1.3], "900 K": [0.63, 0.63, 0.72, 1.3]}, "highest_power_factor_over_relaxation_time_1e10_W_per_m_K2_s": {"300 K": 5.8, "600 K": 20, "900 K": 40}, "doping_at_that_power_factor_per_cm3": {"300 K": 1e+21, "600 K": 1e+21, "900 K": 1e+21}, "seebeck_coefficient_at_that_power_factor_microvolt_per_K": {"300 K": -40, "600 K": -76, "900 K": -108}, "with_a_coefficient_of_at_least_100_microvolt_per_K": {"highest_power_factor_over_relaxation_time_1e10_W_per_m_K2_s": {"300 K": 2.8, "600 K": 12}, "doping_at_that_power_factor_per_cm3": {"300 K": 3e+19, "600 K": 3e+20}, "seebeck_coefficient_at_that_power_factor_microvolt_per_K": {"300 K": -138, "600 K": -100}}, "gap_of_these_bands_eV": 4.81}, "structure": {"origin_choice": 2, "cell": {"a": 10.492}, "sites": [["Ba", "8a", 0.125, 0.125, 0.125], ["La", "16d", 0.5, 0.5, 0.5], ["O", "32e", 0.2679, 0.2679, 0.2679]], "relaxed_in": "r²SCAN", "starting_structure": "a calculated one from the Materials Project"}, "ground_state": {"method": "r²SCAN", "program": "dft", "energy_above_hull_meV_per_atom": 22, "magnetic_order": "none"}, "notes_on_the_results": {"notes": ["The bands are r²SCAN's, corrected by a fit to HSE06's own levels at 32 k-points. Near the edges the fit misses a point that is left out of it by about 3 meV, on average.", "The bands have a gap of 4.81 eV, against a gap of 3.92 eV in r²SCAN with spin–orbit coupling. HSE06 places f bands only roughly, so these results would be unreliable if the narrow f bands of La lay near a band edge, which this calculation doesn't tell.", "Within 0.3 eV of their bottom, the conduction bands have minima at Γ (one valley) and at Γ (one valley, shared by 2 bands, 0.30 eV higher).", "The highest power factor is sought among the dopings of 10¹⁷ to 10²¹ per cm³ that give the coefficient the carriers' own sign, and leave the Fermi level within 0.5 eV of the gap. At 300, 600 and 900 K it is still rising at one of those limits. At 300 and 600 K its coefficient is under 100 μV/K in size, so the carriers' own conduction of heat would leave a poor thermoelectric.", "The remaining notes are on the crystal's structure and ground state.", "The crystal lies 22 meV per atom above another structure of this formula, one from the Materials Project in space group Pnma."]}, "run_times": {"this_property": ["r²SCAN+SOC single point with band energies, 4 runs (14 atoms, 3×3×3 k-mesh): from 9 s (bands at 10 k-points) to 24 s (bands at 38 k-points) on 16 vCPUs (AMD EPYC), summing to 55 s.", "r²SCAN+SOC single point with band energies (14 atoms, 3×3×3 k-mesh, bands at 3 k-points): 18 s on 4 vCPUs (AMD EPYC).", "Gaussian-process model of a hybrid's correction to the bands, 3 runs: 1 to 2 s each on 4 vCPUs (AMD EPYC), summing to 5 s.", "HSE06+SOC single point with band energies, 2 runs (14 atoms, 16 k-points, light settings): 95 s (bands at 11 k-points) and 2.2 min (bands at 18 k-points) on 16 vCPUs (AMD EPYC).", "BoltzTraP2, band interpolation and Boltzmann transport (14 atoms, 18 bands, 39 irreducible k-points): 5 s on 4 vCPUs (AMD EPYC).", "BoltzTraP2, band interpolation and search for valleys (14 atoms, 18 bands, 39 irreducible k-points): 3 s on 4 vCPUs (AMD EPYC).", "Together these used 77 vCPU-minutes."]}}